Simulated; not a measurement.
{"formula": "KCl", "space_group": "Fm-3m", "property": "the optical frequencies, with the atoms that move in each", "method": {"name": "lattice dynamics at Γ, starting from the crystal as relaxed in revTPSS", "program": "VASP 6.6.1", "run_in": "revTPSS", "as_run": ["VASP calculated the vibrations at Γ from displacements in revTPSS, for the relaxed crystal."], "in_general": "The harmonic frequencies at the zone centre of the primitive cell are calculated in the ground state's own method and magnetic order, for a metal or an insulator. They leave out the longitudinal shift, anharmonicity and the rest of the zone, so they can't show that a crystal is stable. Against 15 or more crystals' measurements, r²SCAN's and HSE06's highest frequency was typically 2 or 3% off, more if soft. Our DFT code gives the force constants, or VASP the forces on displaced atoms, from which our own scripts take them. The scripts impose the crystal's symmetry and the acoustic sum rule, and find the modes."}, "notes": ["VASP calculated the vibrations at Γ from displacements in revTPSS, for the relaxed crystal."], "structure": {"cell": {"a": 6.364}, "sites": [["K", "4a", 0, 0, 0], ["Cl", "4b", 0.5, 0.5, 0.5]], "relaxed_in": "revTPSS", "starting_structure": "a measured one from the Crystallography Open Database"}, "values": {"lowest_optical_vibration_at_Γ_in_cm⁻¹": 127, "highest_vibration_at_Γ_without_the_longitudinal_shift_in_cm⁻¹": 127}, "notes_on_the_results": {"notes": ["Optical vibrations at Γ in cm⁻¹: 127 (×3). Its kinetic energy is 52% Cl and 48% K. In a polar crystal these are the transverse frequencies.", "Each element's frequency in cm⁻¹, if one of its atoms moved in every primitive cell, all in step, with the other atoms held, as a root mean square over sites and directions: K 88 and Cl 92. The root mean square of all the frequencies at Γ, with the three acoustic ones as zero, is 90 cm⁻¹."]}, "run_times": {"this_calculation": ["VASP, revTPSS forces in one displaced cell for Γ phonons, 2 runs (2 atoms, 5×5×5 k-mesh): 16 to 29 s each on 16 vCPUs."]}}